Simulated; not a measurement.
{"formula": "WPd12Ga3", "space_group": "P4/mmm", "property": "optical response and colour of a metal", "method": {"name": "r²SCAN", "program": "dft", "known_error": "In our tests on 21 metals, its reflectance near 633 nm missed the measured one by 4 percentage points in the median, but by 19 to 28 in copper, TiN and AuAl₂, and in an earlier test by 38 in VN."}, "notes": ["The spectrum is that of independent particles, without local fields or spin–orbit coupling. The free electrons' damping isn't calculated, but taken as 0.1 eV. The transitions between bands are smeared by 0.1 eV, and their lifetimes, which would smooth peaks and dips, are left out.", "A reflectance is a flat surface's at normal incidence, and the colour is that of its mirror reflection in daylight. They and ε are means over polarisations. The film is free-standing and has that mean ε, and the sunlight is AM1.5G. The sphere is far smaller than the wavelength, and a value for a range is a mean over photon energy.", "The lowest plasmon is taken as the first energy at which ε₁ rises through zero with an ε₂ under 2, or under 5 if that zero is sharp."], "structure": {"cell": {"a": 3.885, "c": 15.628}, "sites": [["W", "1a", 0, 0, 0], ["Pd", "1c", 0.5, 0.5, 0], ["Pd", "1d", 0.5, 0.5, 0.5], ["Pd", "2h", 0.5, 0.5, 0.2474], ["Pd", "4i", 0, 0.5, 0.121], ["Pd", "4i", 0, 0.5, 0.3751], ["Ga", "1b", 0, 0, 0.5], ["Ga", "2g", 0, 0, 0.2604]], "relaxed_in": "r²SCAN", "starting_structure": "a calculated one from the Alexandria database"}, "values": {"unscreened_plasma_energy_of_free_electrons_eV": 2.67, "least_unscreened_plasma_energy_over_polarisations_eV": 1.7, "polarisation_of_plasmon_and_onset": "across c", "lowest_plasmon_eV": null, "interband_onset_eV": null, "reflectance_percent": {"450 nm": 62, "550 nm": 61, "633 nm": 65, "650 nm": 65}, "permittivity_at_633_nm": {"ε1": -6.0, "ε2": 35}, "interband_ε2": {"0.5 eV": 52, "0.75 eV": 48, "1 eV": 45, "1.25 eV": 45, "1.5 eV": 43, "2 eV": 33, "3 eV": 18, "5 eV": 6.3}, "plasmonic_quality_−ε1/ε2_at_633_nm": 0.17, "colour_CIELAB": {"L*": 83, "a*": 3, "b*": 0, "C*": 3}, "sunlight_absorbed_by_an_opaque_piece_percent": 37, "daylight_through_a_10_nm_film_percent": 15, "width_of_hyperbolic_range_eV": 0.0, "absorption_of_a_small_sphere_in_water_um2_per_um3": {"400 to 700 nm": 11, "700 to 1350 nm": 2.9}, "mean_interband_ε2_from_800_to_2500_nm": 46}, "ground_state": {"method": "r²SCAN", "program": "dft", "energy_above_hull_meV_per_atom": 40, "magnetic_order": "none"}, "notes_on_the_results": {"notes": ["The free electrons' plasma energy is 2.67 eV (3.0 across c and 1.7 along c). The plasmon is given for light polarised across c, where the crystal conducts best. That polarisation's ε₁ first rises through zero at 0.45 eV, but with an ε₂ of 73 that is too damped to count as a plasmon. That polarisation has no plasmon up to 24 eV.", "For light polarised across c, the ε₂ of the transitions between bands is already over 1 at 0.3 eV, the lowest energy that is looked at, so no onset is given.", "At 633 nm, depending on the polarisation, it reflects 66% across c and 63% along c, a contrast of 3 points.", "The absorption of a small sphere of it in water has no strong, clear peak between 0.5 and 5 eV, but rises to 82 μm² per μm³ by 5 eV. The sphere's plasmon needs ε₁ near −3.5 and a small ε₂.", "From 2.21 eV to 2.45 eV, ε₁ is negative for one polarisation and positive for another, and that is the widest of several such stretches. But to count as hyperbolic it has to be larger in size than ε₂ in both, and no such range is 0.05 eV wide. Within that stretch it comes nearest at 2.32 eV, where ε is −6.2 + 24i across c and 2.4 + 26i along c."]}, "run_times": {"this_property": ["r²SCAN single point with independent-particle optics (16 atoms, 256 k-points, 128-point k-mesh for the optics, 273 bands, k·p interpolation between the k-points): 7.2 min on 4 vCPUs (Intel Xeon)."]}}